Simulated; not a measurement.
{"material": "amorphous SiO₂/largely crystalline HfO₂ with an oxide layer of 75% B and 25% Pm", "family": "dipole layers between amorphous silica and largely crystalline hafnia", "design": {"dopant": "B", "codopant": "Pm", "share": 25}, "added_cations_1e14_per_cm2": {"B": 5.44, "Pm": 1.81}, "method": "Learned potentials made this structure. NEP89 quenched the two films, and PET-MAD relaxed them, and then, with every mass set to 25 u, melted the middle of the stack at 5000 K, held it at 3200 K for 4.5 ps, cooled it to 1400 K in 9 ps and then to 100 K, and relaxed it. r²SCAN in our DFT code at 500 eV (PAW, Γ point, dipole correction) then relaxed it for up to 12 steps, towards 0.12 eV/Å. Atoms tagged 0 stayed where the potentials put them, and those tagged 2 moved as one body. The undoped stacks' and crystalline oxides' values were calculated beforehand in our DFT code, with the same PAW files. A threshold shift is the vacuum step of a blank, which is the same stack with a layer of HfO₂, less this stack's. The learned potential is poor for open 4f shells, so it melted La in place of Pm, and only the DFT relaxation tells the two apart. There Pm is trivalent, with its 4f electrons held in the core, so their levels are left out of the gap.", "check_against_measurements": "This method missed its check: for six elements, differences between mean shifts were 0.32 V off, where 0.25 was allowed and predicting no change gives 0.44. That supports a large change's direction, and not its size. The other quantities are unchecked. No measured shift was compared for B. No measured shift was compared for Pm.", "limits": "There is no silicon channel, gate metal or fixed charge, and the layer was put at the interface by hand. The potentials have no explicit long-range electrostatics. PET-MAD's energies favour large dipoles more than r²SCAN's do, so it probably exaggerates differences between layers. The slab's free faces can set its gap. The melt's height is fixed by an assumed volume for each oxide, which the added thickness mostly repeats.", "note": "This is one small glass. Its step scatters from glass to glass by 0.6 to 1.2 V, depending on the layer, so only the mean of many is a prediction. A state's shares are as our DFT code divides it among the atoms, and another division would give other shares.", "caution": "Some of these results are doubtful; see the notes after them.", "zero_of_the_shifts": "The blank only adds HfO₂ to HfO₂, which should shift nothing, yet its vacuum step lies 0.26 ± 0.05 V from that of the stack with no layer, for an unknown cause. So the zero of these shifts is unsure by about that much, and those from the blank were mostly more negative than the measured ones.", "threshold_shift_of_all_cells_V": {"mean": -0.311, "standard_error": 0.077, "cells": 128, "mean_from_the_stack_with_no_layer": -0.047}, "r2SCAN": {"vacuum_step_hafnia_less_silica_eV": -0.352, "slab_gap_eV": 4.327, "highest_filled_state_shares": {"O": 0.94, "Si": 0.0, "Hf": 0.02, "B": 0.02, "Pm": 0.01}, "lowest_empty_state_shares": {"O": 0.45, "Si": 0.0, "Hf": 0.47, "B": 0.0, "Pm": 0.08}, "threshold_shift_V": -1.477, "largest_force_left_eV_per_angstrom": 0.093, "dopants": {"B": {"effective_coordination_number": 2.94, "oxygen_bond_angstrom": 1.376, "share_of_its_oxygens_on_Si": 0.19, "share_of_its_oxygens_on_Hf": 0.62}, "Pm": {"effective_coordination_number": 5.2, "oxygen_bond_angstrom": 2.394, "share_of_its_oxygens_on_Si": 0.25, "share_of_its_oxygens_on_Hf": 0.75}}, "Si_O_Si_bridges": 42, "oxygens_on_one_Si": 11, "O_O_bonds": 0}, "structure_from_the_learned_potentials": {"cell_angstrom": [10.5, 10.5, 29.0], "elements": "O O Si O O Si O O O O Si Si O Si O O Si Si Si O Si O O O Si Si O O O O Si Si O O O O Si O O O O O Si O Si Si O Si O O O O Si O O O O O O O O Si O Si Si Si O O Si O O O O O Hf O O O O O O Hf Hf Hf Hf O Hf Hf O O O O O O O Hf O Hf O O O O O O Hf O Hf Hf O O Hf O Hf O O O O O Hf Hf Hf O O Hf O O O Hf O O O Hf Hf O O Hf O O O O Hf Hf O O O O B B O B B O O O O O O O B B Pm Pm O O", "tags": "10011100110111100111001010010100011010000001010000110001011001111111010121122121211112211111222221211221122211222122111111112222111221221211222211111111111111111111", "positions_angstrom": [[9.755, 5.396, 11.198], [4.109, 6.675, 7.476], [1.584, 4.051, 7.999], [9.123, 9.236, 12.325], [7.151, 5.49, 11.246], [0.722, 4.658, 11.042], [2.352, 7.379, 5.723], [8.678, 5.124, 7.616], [3.036, 2.401, 9.906], [8.786, 3.238, 9.663], [1.629, 8.667, 6.443], [8.434, 5.009, 12.125], [0.613, 7.55, 12.693], [1.746, 8.873, 9.622], [6.78, 10.477, 12.114], [1.655, 8.47, 8.07], [7.398, 9.168, 8.532], [3.996, 7.698, 11.124], [8.234, 10.21, 11.413], [10.3, 5.077, 15.85], [3.836, 0.393, 6.301], [2.869, 3.189, 7.531], [5.101, 2.746, 16.444], [0.127, 3.354, 7.835], [6.517, 2.02, 16.035], [7.943, 5.652, 6.252], [7.91, 9.407, 5.432], [0.434, 9.006, 10.531], [6.96, 10.434, 7.612], [2.683, 7.718, 10.228], [5.672, 6.67, 7.896], [6.789, 10.482, 5.991], [5.194, 10.15, 5.751], [2.488, 10.307, 9.81], [3.612, 7.704, 12.682], [5.534, 3.272, 6.657], [0.253, 9.049, 12.187], [0.074, 8.82, 5.955], [6.182, 8.06, 8.592], [6.534, 6.389, 6.564], [7.602, 4.289, 5.38], [2.514, 9.981, 6.049], [3.943, 3.288, 6.302], [4.938, 8.989, 10.805], [9.007, 8.393, 6.158], [5.231, 10.322, 11.659], [3.984, 0.674, 7.906], [2.973, 6.073, 6.47], [8.116, 2.613, 7.283], [3.692, 1.853, 5.547], [0.351, 3.071, 11.36], [1.488, 4.611, 9.596], [9.042, 3.619, 8.131], [3.614, 4.779, 5.648], [7.008, 1.477, 5.347], [4.725, 6.307, 10.901], [8.846, 6.849, 5.605], [1.975, 6.535, 14.288], [8.362, 3.366, 12.183], [8.65, 8.45, 7.756], [5.913, 5.393, 8.864], [3.512, 0.94, 9.403], [9.077, 1.056, 11.156], [9.294, 2.638, 11.093], [4.018, 2.667, 11.205], [5.788, 5.194, 10.473], [7.576, 3.16, 15.592], [5.163, 3.736, 10.851], [7.038, 2.917, 6.117], [7.837, 9.588, 9.987], [1.665, 5.462, 7.221], [4.786, 1.05, 10.59], [0.45, 5.949, 23.647], [1.137, 3.016, 15.398], [10.373, 5.972, 18.141], [8.091, 7.691, 21.638], [5.37, 0.695, 21.833], [9.27, 0.439, 17.839], [8.135, 2.439, 23.592], [3.62, 9.566, 15.32], [0.445, 2.45, 23.652], [5.294, 9.349, 18.217], [2.595, 7.444, 19.435], [8.298, 4.987, 15.581], [5.42, 9.657, 14.561], [0.443, 9.452, 23.653], [6.843, 4.19, 23.22], [8.145, 0.838, 19.353], [4.169, 9.262, 20.006], [3.258, 6.201, 16.124], [4.34, 5.91, 14.029], [6.477, 7.47, 18.101], [8.091, 4.188, 21.634], [8.135, 9.436, 23.598], [5.37, 4.195, 21.83], [1.592, 7.701, 23.224], [0.12, 0.697, 21.836], [0.134, 9.586, 18.12], [2.84, 7.706, 21.637], [1.259, 7.432, 17.701], [1.356, 5.832, 19.596], [8.09, 0.687, 21.64], [5.37, 7.698, 21.832], [6.808, 1.327, 17.541], [2.421, 8.138, 16.176], [0.118, 7.7, 21.837], [4.255, 2.446, 22.119], [6.841, 7.691, 23.223], [1.067, 10.207, 12.944], [3.717, 2.366, 19.878], [1.59, 0.7, 23.227], [8.14, 5.935, 23.593], [9.506, 2.444, 22.121], [6.78, 2.449, 19.715], [5.694, 2.443, 23.647], [2.886, 9.452, 23.597], [4.261, 6.114, 19.872], [1.091, 9.652, 16.351], [7.977, 7.817, 19.539], [5.202, 2.466, 18.417], [7.782, 4.266, 19.542], [9.294, 9.482, 20.023], [5.738, 7.867, 13.667], [2.856, 0.39, 19.557], [2.841, 4.198, 21.634], [2.891, 5.95, 23.588], [2.888, 2.453, 23.596], [9.508, 5.944, 22.121], [9.349, 2.611, 19.965], [9.314, 7.816, 18.028], [1.593, 9.212, 19.58], [9.504, 9.447, 22.124], [6.839, 0.69, 23.224], [6.672, 5.999, 20.076], [5.697, 5.944, 23.644], [4.258, 5.947, 22.115], [9.234, 5.946, 19.955], [0.12, 4.195, 21.836], [0.948, 4.161, 17.568], [6.172, 8.806, 16.311], [1.595, 4.198, 23.222], [4.253, 9.447, 22.122], [5.693, 9.443, 23.65], [2.841, 0.704, 21.64], [1.626, 5.411, 12.186], [5.659, 4.502, 18.683], [1.423, 6.51, 13.002], [4.637, 7.127, 13.462], [8.433, 5.499, 13.636], [0.677, 3.985, 16.193], [6.682, 7.564, 16.733], [7.253, 6.636, 15.981], [1.279, 1.138, 18.743], [3.381, 2.52, 12.614], [6.865, 9.65, 19.411], [3.656, 8.198, 17.785], [4.367, 10.483, 12.973], [6.341, 0.848, 14.955], [3.209, 6.044, 14.815], [5.478, 5.607, 19.481], [2.206, 1.165, 14.256], [1.362, 3.368, 19.642], [4.264, 0.574, 18.079], [8.571, 4.808, 17.782]]}, "structure_after_r2SCAN": {"cell_angstrom": [10.5, 10.5, 29.0], "elements": "O O Si O O Si O O O O Si Si O Si O O Si Si Si O Si O O O Si Si O O O O Si Si O O O O Si O O O O O Si O Si Si O Si O O O O Si O O O O O O O O Si O Si Si Si O O Si O O O O O Hf O O O O O O Hf Hf Hf Hf O Hf Hf O O O O O O O Hf O Hf O O O O O O Hf O Hf Hf O O Hf O Hf O O O O O Hf Hf Hf O O Hf O O O Hf O O O Hf Hf O O Hf O O O O Hf Hf O O O O B B O B B O O O O O O O B B Pm Pm O O", "tags": "10011100110111100111001010010100011010000001010000110001011001111111010121122121211112211111222221211221122211222122111111112222111221221211222211111111111111111111", "positions_angstrom": [[9.783, 5.312, 11.222], [4.109, 6.675, 7.476], [1.584, 4.051, 7.999], [9.209, 9.217, 12.326], [7.202, 5.346, 11.28], [0.755, 4.615, 11.022], [2.352, 7.379, 5.723], [8.678, 5.124, 7.616], [3.037, 2.388, 9.911], [8.794, 3.212, 9.65], [1.629, 8.667, 6.443], [8.487, 4.86, 12.158], [0.66, 7.462, 12.745], [1.809, 8.844, 9.623], [6.911, 10.57, 12.051], [1.655, 8.47, 8.07], [7.398, 9.168, 8.532], [4.104, 7.765, 11.117], [8.343, 10.181, 11.377], [10.542, 4.638, 15.85], [3.836, 0.393, 6.301], [2.869, 3.189, 7.531], [5.354, 2.365, 16.447], [0.127, 3.354, 7.835], [6.79, 1.669, 16.062], [7.943, 5.652, 6.252], [7.91, 9.407, 5.432], [0.515, 8.889, 10.557], [6.96, 10.434, 7.612], [2.829, 7.731, 10.168], [5.672, 6.67, 7.896], [6.789, 10.482, 5.991], [5.194, 10.15, 5.751], [2.503, 10.303, 9.813], [3.688, 7.712, 12.667], [5.534, 3.272, 6.657], [0.336, 8.962, 12.213], [0.074, 8.82, 5.955], [6.182, 8.06, 8.592], [6.534, 6.389, 6.564], [7.602, 4.289, 5.38], [2.514, 9.981, 6.049], [3.943, 3.288, 6.302], [5.01, 9.082, 10.834], [9.007, 8.393, 6.158], [5.345, 10.386, 11.717], [3.984, 0.674, 7.906], [2.973, 6.073, 6.47], [8.116, 2.613, 7.283], [3.692, 1.853, 5.547], [0.42, 3.018, 11.278], [1.513, 4.617, 9.575], [9.042, 3.619, 8.131], [3.614, 4.779, 5.648], [7.008, 1.477, 5.347], [4.909, 6.416, 10.916], [8.846, 6.849, 5.605], [2.101, 6.382, 14.249], [8.437, 3.213, 12.16], [8.65, 8.45, 7.756], [5.913, 5.393, 8.864], [3.532, 0.932, 9.42], [9.235, 0.971, 11.015], [9.373, 2.561, 11.033], [4.01, 2.656, 11.219], [5.828, 5.188, 10.486], [7.822, 2.827, 15.594], [5.094, 3.783, 10.868], [7.038, 2.917, 6.117], [7.888, 9.516, 9.985], [1.665, 5.462, 7.221], [4.802, 1.079, 10.631], [0.662, 5.569, 23.664], [1.446, 2.631, 15.454], [10.633, 5.584, 18.19], [8.302, 7.311, 21.655], [5.582, 0.315, 21.85], [9.495, 0.08, 17.867], [8.346, 2.059, 23.61], [3.768, 9.347, 15.339], [0.657, 2.07, 23.669], [5.509, 8.988, 18.277], [2.826, 7.07, 19.452], [8.534, 4.647, 15.625], [5.575, 9.393, 14.618], [0.655, 9.072, 23.67], [7.054, 3.81, 23.237], [8.367, 0.483, 19.376], [4.382, 8.892, 20.025], [3.538, 5.94, 15.957], [4.426, 5.75, 13.762], [6.706, 7.134, 18.115], [8.302, 3.808, 21.652], [8.346, 9.056, 23.616], [5.581, 3.815, 21.847], [1.804, 7.321, 23.241], [0.332, 0.317, 21.853], [0.304, 9.189, 18.16], [3.052, 7.326, 21.654], [1.531, 6.979, 17.699], [1.584, 5.452, 19.655], [8.302, 0.307, 21.657], [5.581, 7.318, 21.849], [7.07, 1.001, 17.573], [2.646, 7.829, 16.208], [0.33, 7.32, 21.854], [4.466, 2.066, 22.136], [7.053, 7.311, 23.24], [1.201, 10.093, 12.936], [3.899, 2.033, 19.88], [1.802, 0.32, 23.244], [8.351, 5.555, 23.61], [9.717, 2.064, 22.138], [6.981, 2.079, 19.752], [5.905, 2.063, 23.664], [3.098, 9.072, 23.614], [4.492, 5.754, 19.875], [1.259, 9.246, 16.418], [8.196, 7.436, 19.557], [5.42, 2.119, 18.431], [8.018, 3.885, 19.56], [9.518, 9.095, 20.038], [5.865, 7.71, 13.556], [3.056, 0.052, 19.574], [3.053, 3.818, 21.651], [3.103, 5.57, 23.605], [3.1, 2.073, 23.613], [9.719, 5.564, 22.138], [9.581, 2.264, 19.977], [9.555, 7.425, 18.054], [1.827, 8.848, 19.547], [9.715, 9.067, 22.142], [7.051, 0.31, 23.241], [6.902, 5.633, 20.085], [5.909, 5.564, 23.661], [4.47, 5.567, 22.132], [9.462, 5.559, 19.976], [0.331, 3.815, 21.853], [1.19, 3.771, 17.621], [6.288, 8.419, 16.298], [1.807, 3.818, 23.239], [4.465, 9.067, 22.14], [5.904, 9.063, 23.668], [3.052, 0.324, 21.658], [1.691, 5.359, 12.133], [5.88, 4.14, 18.69], [1.489, 6.422, 12.996], [4.736, 7.012, 13.323], [8.563, 5.263, 13.686], [0.938, 3.584, 16.24], [6.847, 7.202, 16.735], [7.424, 6.267, 16.001], [1.482, 0.857, 18.868], [3.392, 2.424, 12.624], [7.098, 9.284, 19.446], [3.888, 7.834, 17.802], [4.559, 10.473, 13.087], [6.666, 0.478, 14.994], [3.367, 5.848, 14.654], [5.71, 5.244, 19.491], [2.442, 0.945, 14.212], [1.593, 3.02, 19.706], [4.503, 0.219, 18.117], [8.791, 4.461, 17.794]]}, "notes_on_the_results": {"known_limit": "Where our DFT code holds a lanthanide's 4f shell in the core, it uses pslibrary's PAW files with an added f projector. That projector was set by agreement with VASP, so a repeat in VASP isn't wholly independent. "}, "run_times": ["melt and quench of 2 cells with the learned potential PET-MAD, 64 runs (164 atoms): 3,337 to 7,454 s each on 4 vCPUs (AMD EPYC).", "r²SCAN relaxation in our DFT code, 128 runs (164 atoms): 127 to 736 s each on 16 vCPUs (AMD EPYC, Intel Xeon).", "HSE06 single point in our DFT code, 4 runs (164 atoms): 388 to 731 s each on 16 vCPUs (AMD EPYC, Intel Xeon)."]}